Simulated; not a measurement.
{"case": "Ge in place of Si at the interface of NiSi(212) on Si(001)", "method": "The results below are calculated by density functional theory, and not measured. Each follows the name of its functional. The learned potential PET-MAD relaxed 281 starting structures. From its lowest, r²SCAN in our DFT code (PAW, 500 eV, Gaussian smearing of 0.1 eV) relaxed 21 to 0.02 eV/Å on a shifted 3×3 k-mesh, and gave the listed sites' values on 6×6. The slab has a dipole correction. Its two ends are held, at the distance that PET-MAD's relaxation or else the clean cell gave, unless r²SCAN's stress across it was over 0.3 GPa and so reset that. HSE06, also in our DFT code, ran on the whole cell at r²SCAN's structures. Its value is its difference from r²SCAN on 4×4, added to r²SCAN's. Taking that on 3×3 instead moves the energies and shifts that are given by up to 0.01 eV. For 4 of HSE06's sites our DFT code warned that a state with a gap or unpaired electrons might lie lower, which wasn't pursued. Band edges are the bulk crystal's in the same functional, placed in the cell by the potential at its atoms. For the lower density, only each region's lowest site, and any undistorted rival of a distorted one, were relaxed again by r²SCAN in a wider cell, with spin where they had it and values on 3×3. The meshes leave a change of under about 0.03 eV between the densities unresolved. A site has spin only where a moment is given. Nothing has spin–orbit coupling.", "check_against_measurements": "This method failed its check against measurements: r²SCAN missed 14 segregation and partition energies at silicides and germanides by 0.46 eV (root mean square), against 0.28 eV for guessing zero, though nearly all of those rest on one study each and about half weren't at equilibrium. Its shifts at the lowest site missed 22 measured changes in the effective barrier, mostly at unknown densities of dopant, by 0.26 eV, against 0.29 eV for guessing no change, and had the right sign for only 11 of the 15 that were 0.1 eV or more. No measurement tested the segregation energy from the semiconductor's interior, which site is lowest, the barriers themselves, or any value in HSE06 or at the lower density.", "numerical_checks": "In 24 cases at contacts, r²SCAN single points in VASP came within 0.08 eV of our DFT code's for one segregation energy each and any shift, and a finer k-mesh moved those by up to 0.04 eV. A longer search found no lower site for that energy but for a form of Se in Si that only a dense sheet can take. A slab thinner by a fifth moved four dopants' energies at one contact by up to 0.07 eV from the semiconductor's interior and 0.13 eV from the metal's.", "limits": "This is one ordered interface at 0 K, with one dopant atom in each cell. It has no steps, dislocations, vacancies, clusters or second phases, which can dominate a real sample, and nothing tests whether so much of the dopant would dissolve.", "interface": "Calculated figures here are r²SCAN's, unless another method is named. NiSi (MnP type, space group Pnma, with a = 5.11, b = 3.35 and c = 5.57 Å before straining) is laid with its (212) face on Si(001), and its [−1 0 1] direction along the semiconductor's [1 −1 0]. The semiconductor has r²SCAN's own lattice, and the contact is strained to fit it, by +2.0% along that direction and +0.2% across it, with a shear strain of 2.2%. That leaves it under a mean tension of 3.0 GPa, which a relaxed film lacks. That stress lowers a dopant's energy inside the contact by about 0.09 eV for each 5 Å³ that it adds, and does the opposite for one that shrinks the crystal. This orientation was picked because it fits a small cell, and needn't be the one in which a real film grows. The Si ends in a plane of 3 Si (a whole one has 4), with 1 bond between those atoms. The next plane has 1 Ni, and the one over it 4 Ni and 4 Si. At the interface, 1 Ni lies off the contact's own sites, and is counted with it. The bonds from the semiconductor to the contact, up to 1.2 times the sum of the covalent radii, are 10 Si–Ni of 2.25 to 2.44 Å and 2 Si–Si of 2.50 to 2.63 Å. The slab has 29 Å of the semiconductor under 17 Å of the contact. The contact's far face is held on the strained crystal's sites, and is bare. Hydrogen closes every bond of the semiconductor's far face. The learned potential PET-MAD searched over where each crystal ends and how the two lie, with single atoms of Ni and Si added or removed, and r²SCAN relaxed 10 of its lowest structures. The lowest of those was taken. Short anneals with that potential then found no lower arrangement of the same atoms. The search may have missed a lower structure, and kept only abrupt ones, so any mixing or further reaction of the two crystals is left out. The structure wasn't compared with a measured one.", "definitions": "The segregation energy is that of the cell with Ge on the lowest site found at the interface, less that with it on the lowest found in one side's interior, both in place of Si. It is negative where the dopant prefers the interface, which reaches from about 3.4 Å under the boundary to 3.8 Å over it. The boundary is the height at which Si, below, meets NiSi. The energies in sites count from that lowest site at the interface. Every cell is neutral and has one dopant, so in an interior too the dopants form a sheet. Its carriers can pass to the other side, 1 to 2 nm away, so that reference isn't a bulk crystal's at a set Fermi level. The shift is the doped cell's barrier for electrons less the clean cell's, from the electrostatic potential at the deep atoms of each side, so that it includes any band bending in the first 1 to 2 nm. The barrier for holes changes by as much the other way. A barrier lies between the Fermi level and a band edge of bulk Si, and is negative where the Fermi level is in that band. Ge was also tried in place of Ni or as an interstitial, with DFT only where the potential put that near the lowest. Sites that replace different atoms are compared at the chemical potentials that the crystals Si and NiSi set.", "warnings": ["In r²SCAN the fit leaves NiSi under a mean tension of 3.0 GPa, which can move a misfitting dopant's energy there by tenths of an eV from a relaxed film's."], "dopant_density_in_1e14_per_cm2": 1.69, "segregation_energy_eV": {"from the interior of Si": {"r2SCAN": -0.05, "HSE06": -0.05}, "from the interior of NiSi": {"r2SCAN": -0.46, "HSE06": -0.39}}, "electron_barrier_shift_eV": {"r2SCAN": -0.01, "HSE06": -0.01}, "lowest_site_at_the_interface": {"relaxed_in": "r2SCAN", "place": "the third atomic layer of Si", "sort": "in place of Si", "height_over_the_boundary_A": -2.6, "neighbours": "4 Si at 2.42 to 2.43 Å", "replaces_atom": 79}, "partition_energy_eV": {"inside NiSi less inside Si": {"r2SCAN": 0.41, "HSE06": 0.34}}, "barriers_eV": {"r2SCAN": {"clean": {"for electrons": 0.57, "for holes": 0.21}, "doped": {"for electrons": 0.56, "for holes": 0.22}}, "HSE06": {"clean": {"for electrons": 0.75, "for holes": 0.4}, "doped": {"for electrons": 0.74, "for holes": 0.41}}}, "at_a_lower_density_in_r2SCAN": {"dopant_density_in_1e14_per_cm2": 0.56, "segregation_energy_eV": {"from the interior of Si": -0.05, "from the interior of NiSi": -0.46}, "electron_barrier_shift_eV": 0.0, "neighbours_at_the_interface": "4 Si at 2.42 to 2.43 Å"}, "sites": [{"relaxed_in": "r2SCAN", "place": "the interior of Si", "sort": "in place of Si", "height_over_the_boundary_A": -15.0, "neighbours": "4 Si at 2.39 Å", "replaces_atom": 43, "counts_as_the_interface": false, "energy_eV": {"r2SCAN": 0.05, "HSE06": 0.05}}, {"relaxed_in": "r2SCAN", "place": "the seventh atomic layer of Si", "sort": "in place of Si", "height_over_the_boundary_A": -8.2, "neighbours": "4 Si at 2.39 to 2.40 Å", "replaces_atom": 48, "counts_as_the_interface": false, "energy_eV": {"r2SCAN": 0.04}}, {"relaxed_in": "r2SCAN", "place": "the third atomic layer of Si", "sort": "in place of Si", "height_over_the_boundary_A": -2.8, "neighbours": "4 Si at 2.37 to 2.42 Å", "replaces_atom": 93, "counts_as_the_interface": true, "energy_eV": {"r2SCAN": 0.05}, "electron_barrier_shift_eV": {"r2SCAN": -0.01}}, {"relaxed_in": "r2SCAN", "place": "the third atomic layer of Si", "sort": "in place of Si", "height_over_the_boundary_A": -2.6, "neighbours": "4 Si at 2.42 to 2.43 Å", "replaces_atom": 79, "counts_as_the_interface": true, "energy_eV": {"r2SCAN": 0.0, "HSE06": 0.0}, "electron_barrier_shift_eV": {"r2SCAN": -0.01, "HSE06": -0.01}}, {"relaxed_in": "r2SCAN", "place": "the second atomic layer of Si", "sort": "in place of Si", "height_over_the_boundary_A": -1.4, "neighbours": "4 Si at 2.38 to 2.44 Å", "replaces_atom": 94, "counts_as_the_interface": true, "energy_eV": {"r2SCAN": 0.01, "HSE06": 0.02}, "electron_barrier_shift_eV": {"r2SCAN": -0.01, "HSE06": -0.01}}, {"relaxed_in": "r2SCAN", "place": "the first atomic layer of Si", "sort": "in place of Si", "height_over_the_boundary_A": 0.1, "neighbours": "2 Ni at 2.32 to 2.45 Å and 2 Si at 2.43 to 2.48 Å", "replaces_atom": 95, "counts_as_the_interface": true, "energy_eV": {"r2SCAN": 0.06}, "electron_barrier_shift_eV": {"r2SCAN": -0.01}}, {"relaxed_in": "r2SCAN", "place": "the interior of NiSi", "sort": "in place of Si", "height_over_the_boundary_A": 8.0, "neighbours": "6 Ni at 2.33 to 2.49 Å", "replaces_atom": 134, "counts_as_the_interface": false, "energy_eV": {"r2SCAN": 0.48}}, {"relaxed_in": "r2SCAN", "place": "the interior of NiSi", "sort": "in place of Si", "height_over_the_boundary_A": 10.0, "neighbours": "6 Ni at 2.34 to 2.46 Å", "replaces_atom": 141, "counts_as_the_interface": false, "energy_eV": {"r2SCAN": 0.46, "HSE06": 0.39}}], "change_in_an_electrons_potential_energy": {"about": "In r²SCAN, with the dopant on that lowest site: the median over the other atoms in slices of 4 Å, against the deep atoms of Si.", "height_over_the_boundary_A": [-29, -26, -22, -18, -14, -10, -5, -2, 2, 6, 10, 14, 16], "eV": [0.0, 0.0, 0.0, 0.0, 0.0, 0.0, 0.0, 0.0, 0.01, 0.01, 0.01, 0.01, 0.01]}, "structures": {"about": "Cartesian positions in Å, both relaxed in r²SCAN. The doped one has the lowest site at the interface, and began from PET-MAD's relaxed structure. Atoms count from 1.", "cell": [[-7.6993, 0.0, 0.0], [-3.8496, -7.6993, 0.0], [0.0, 0.0, 59.5363]], "boundary_z": 36.39, "held_atoms": [1, 2, 9, 10, 17, 18, 25, 26, 33, 34, 35, 36, 37, 38, 39, 40, 161, 164, 165, 166, 169, 170, 171, 172, 173, 174, 175, 176], "clean": ["Si -7.377 -7.694 7.873", "Si -7.724 -5.769 9.159", "Si -1.946 -1.920 10.518", "Si -5.757 -7.696 11.877", "Si -7.681 -3.847 13.237", "Si -7.682 -1.923 14.598", "Si -5.757 -5.773 15.958", "Si -5.755 -3.849 17.320", "Si -11.227 -7.695 7.873", "Si -3.875 -5.770 9.158", "Si -5.796 -1.920 10.518", "Si -9.607 -7.695 11.877", "Si -3.832 -3.847 13.237", "Si -3.833 -1.923 14.598", "Si -9.607 -5.773 15.959", "Si -9.605 -3.849 17.320", "Si -3.527 -3.844 7.874", "Si -3.876 -1.919 9.159", "Si -9.645 -5.771 10.518", "Si -9.607 -3.846 11.877", "Si -7.681 -7.697 13.238", "Si -7.682 -5.772 14.598", "Si -1.907 -1.924 15.959", "Si -5.755 -7.698 17.319", "Si -7.377 -3.844 7.873", "Si -7.725 -1.919 9.159", "Si -5.795 -5.770 10.518", "Si -5.757 -3.846 11.877", "Si -11.531 -7.697 13.238", "Si -3.833 -5.772 14.598", "Si -5.757 -1.924 15.959", "Si -9.605 -7.698 17.319", "H -5.904 -7.695 7.668", "H -7.946 -7.692 6.501", "H -9.753 -7.694 7.671", "H -4.094 -7.695 6.500", "H -4.093 -3.845 6.500", "H -2.054 -3.844 7.674", "H -5.904 -3.844 7.670", "H -7.947 -3.843 6.502", "Si -11.530 -7.699 18.680", "Si -3.829 -5.776 20.042", "Si -5.753 -1.924 21.401", "Si -9.601 -7.703 22.767", "Si -3.828 -3.851 24.120", "Si -3.823 -1.931 25.486", "Si -9.600 -5.771 26.834", "Si -9.601 -3.866 28.220", "Si -7.690 -7.689 29.552", "Si -7.680 -7.699 18.680", "Si -7.679 -5.776 20.042", "Si -1.903 -1.926 21.402", "Si -5.751 -7.702 22.764", "Si -7.676 -3.851 24.122", "Si -7.679 -1.932 25.491", "Si -5.747 -5.774 26.849", "Si -5.742 -3.851 28.215", "Si -11.513 -7.702 29.552", "Si -7.680 -3.850 18.682", "Si -7.678 -1.925 20.040", "Si -5.753 -5.776 21.403", "Si -5.752 -3.849 22.760", "Si -11.527 -7.705 24.128", "Si -3.828 -5.774 25.480", "Si -5.748 -1.931 26.844", "Si -9.601 -7.695 28.184", "Si -3.824 -3.864 29.592", "Si -3.830 -3.850 18.681", "Si -3.828 -1.925 20.041", "Si -9.603 -5.778 21.404", "Si -9.601 -3.852 22.761", "Si -7.674 -7.702 24.127", "Si -7.671 -5.774 25.483", "Si -1.904 -1.935 26.858", "Si -5.752 -7.701 28.208", "Si -7.667 -3.858 29.573", "Si -7.673 -5.781 30.939", "Si -1.893 -1.842 32.259", "Si -1.921 -0.033 33.807", "Si -7.725 -3.847 34.862", "Si -7.108 -1.966 36.238", "Si -3.838 -5.808 30.947", "Si -5.738 -1.946 32.276", "Si -5.728 -0.011 33.618", "Si -3.830 -3.608 34.994", "Si -3.823 -1.906 30.912", "Si -9.602 -5.762 32.290", "Si -1.951 -3.760 33.565", "Si -3.908 -0.290 35.123", "Si -8.212 -5.750 36.138", "Si -7.661 -1.921 30.914", "Si -5.762 -5.854 32.329", "Si -5.729 -3.911 33.626", "Si -11.432 -7.674 35.041", "Si -10.569 -6.046 36.576", "Ni -6.897 -5.367 38.033", "Ni -3.077 -3.878 37.142", "Ni -7.942 -7.591 37.491", "Ni -8.204 -1.398 38.311", "Si -5.873 -1.203 38.273", "Si -8.507 -3.631 37.724", "Si -5.280 -4.060 37.338", "Si -2.670 -1.709 37.620", "Ni -2.820 -0.669 39.616", "Ni -10.648 -6.893 38.771", "Ni -4.331 -2.768 39.102", "Ni -8.155 -4.220 39.983", "Si -5.847 -4.345 39.821", "Si -8.397 -6.486 39.433", "Si -5.206 -6.786 38.836", "Si -2.708 -4.663 39.238", "Ni -2.733 -3.526 41.203", "Ni -6.566 -2.107 40.350", "Ni -4.191 -5.724 40.759", "Ni -8.012 -7.115 41.625", "Si -5.729 -7.259 41.431", "Si -4.363 -1.663 41.088", "Si -1.151 -1.999 40.525", "Si -10.225 -7.557 40.921", "Ni -6.477 -4.987 41.985", "Ni -7.895 -0.906 42.393", "Si -8.768 -4.878 42.161", "Si -6.260 -2.751 42.542", "Ni -4.678 -2.037 36.473", "Ni -10.320 -6.427 42.876", "Ni -4.034 -2.349 43.256", "Si -1.755 -2.447 43.057", "Si -4.245 -4.582 42.702", "Ni -6.358 -1.612 44.496", "Ni -2.521 -0.196 43.626", "Ni -7.794 -3.798 44.019", "Ni -3.928 -5.229 44.879", "Si -9.342 -5.340 44.708", "Si -4.144 -7.473 44.362", "Si -4.798 -0.085 43.807", "Si -6.154 -5.657 44.156", "Ni -6.238 -4.529 46.114", "Ni -2.401 -3.083 45.249", "Ni -7.674 -6.712 45.652", "Ni -7.664 -0.444 46.541", "Si -5.388 -0.549 46.372", "Si -7.871 -2.681 45.988", "Si -4.686 -2.970 45.441", "Si -2.190 -0.852 45.811", "Ni -6.103 -7.425 47.774", "Ni -9.992 -5.993 46.878", "Ni -3.708 -1.890 47.295", "Ni -7.546 -3.368 48.157", "Si -5.256 -3.448 47.947", "Si -7.769 -5.586 47.597", "Si -4.566 -5.883 47.070", "Si -2.070 -3.748 47.424", "Ni -2.148 -2.631 49.382", "Ni -6.016 -1.234 48.583", "Ni -3.585 -4.796 48.889", "Ni -7.429 -6.209 49.739", "Si -5.136 -6.325 49.672", "Si -3.794 -0.761 49.282", "Si -0.596 -1.090 48.730", "Si -9.651 -6.663 49.068", "Ni -9.743 -5.500 51.006", "Ni -5.883 -4.088 50.078", "Ni -11.156 -7.694 50.548", "Ni -3.463 -1.415 51.402", "Si -1.179 -1.526 51.226", "Si -3.678 -3.651 50.865", "Si -8.166 -3.949 50.406", "Si -5.636 -1.890 50.810", "Ni -5.782 -0.709 52.641", "Ni -5.796 -6.973 51.775", "Ni -7.215 -2.888 52.171", "Ni -3.351 -4.323 53.036", "Si -8.767 -4.435 52.861", "Si -3.566 -6.560 52.499", "Si -8.080 -6.862 51.951", "Si -5.581 -4.737 52.312"], "doped": ["Si -7.377 -7.694 7.823", "Si -7.724 -5.769 9.109", "Si -1.946 -1.919 10.469", "Si -5.758 -7.694 11.830", "Si -7.682 -3.845 13.191", "Si -7.684 -1.920 14.553", "Si -5.759 -5.769 15.915", "Si -5.758 -3.845 17.278", "Si -11.227 -7.695 7.823", "Si -3.875 -5.770 9.108", "Si -5.796 -1.919 10.470", "Si -9.607 -7.694 11.830", "Si -3.832 -3.845 13.191", "Si -3.834 -1.920 14.554", "Si -9.608 -5.770 15.916", "Si -9.607 -3.845 17.278", "Si -3.527 -3.844 7.824", "Si -3.876 -1.919 9.109", "Si -9.645 -5.770 10.469", "Si -9.607 -3.845 11.829", "Si -7.682 -7.694 13.192", "Si -7.684 -5.769 14.553", "Si -1.909 -1.920 15.916", "Si -5.758 -7.694 17.277", "Si -7.377 -3.844 7.823", "Si -7.725 -1.919 9.109", "Si -5.795 -5.769 10.469", "Si -5.757 -3.845 11.830", "Si -11.532 -7.694 13.192", "Si -3.834 -5.769 14.553", "Si -5.759 -1.920 15.916", "Si -9.607 -7.695 17.277", "H -5.904 -7.695 7.618", "H -7.946 -7.692 6.451", "H -9.753 -7.694 7.621", "H -4.094 -7.695 6.450", "H -4.093 -3.845 6.450", "H -2.054 -3.844 7.623", "H -5.904 -3.844 7.620", "H -7.947 -3.843 6.452", "Si -11.532 -7.694 18.639", "Si -3.832 -5.770 20.002", "Si -5.756 -1.919 21.363", "Si -9.606 -7.696 22.729", "Si -3.832 -3.844 24.085", "Si -3.829 -1.923 25.450", "Si -9.605 -5.764 26.802", "Si -9.607 -3.855 28.184", "Si -7.695 -7.682 29.526", "Si -7.682 -7.695 18.639", "Si -7.682 -5.771 20.002", "Si -1.907 -1.920 21.364", "Si -5.756 -7.696 22.727", "Si -7.680 -3.844 24.087", "Si -7.683 -1.924 25.456", "Si -5.753 -5.769 26.814", "Si -5.749 -3.846 28.180", "Si -11.519 -7.695 29.523", "Si -7.682 -3.845 18.641", "Si -7.682 -1.920 20.001", "Si -5.757 -5.770 21.365", "Si -5.757 -3.843 22.724", "Si -11.531 -7.698 24.091", "Si -3.833 -5.768 25.446", "Si -5.753 -1.924 26.811", "Si -9.605 -7.688 28.154", "Si -3.830 -3.855 29.555", "Si -3.833 -3.845 18.640", "Si -3.832 -1.920 20.001", "Si -9.606 -5.772 21.365", "Si -9.605 -3.846 22.725", "Si -7.679 -7.695 24.091", "Si -7.677 -5.767 25.449", "Si -1.909 -1.925 26.822", "Si -5.758 -7.694 28.178", "Si -7.674 -3.850 29.537", "Si -7.683 -5.768 30.909", "Si -1.896 -1.861 32.216", "Ge -1.933 -0.023 33.791", "Si -7.728 -3.846 34.849", "Si -7.107 -1.971 36.235", "Si -3.836 -5.797 30.915", "Si -5.744 -1.935 32.256", "Si -5.740 -0.002 33.601", "Si -3.835 -3.588 34.981", "Si -3.832 -1.903 30.883", "Si -9.607 -5.755 32.271", "Si -1.955 -3.756 33.550", "Si -3.948 -0.297 35.125", "Si -8.217 -5.739 36.144", "Si -7.661 -1.917 30.882", "Si -5.763 -5.817 32.285", "Si -5.732 -3.896 33.609", "Si -11.418 -7.673 35.049", "Si -10.572 -6.047 36.585", "Ni -6.897 -5.369 38.033", "Ni -3.078 -3.878 37.133", "Ni -7.937 -7.591 37.486", "Ni -8.204 -1.399 38.309", "Si -5.873 -1.203 38.275", "Si -8.507 -3.631 37.727", "Si -5.278 -4.066 37.337", "Si -2.669 -1.712 37.622", "Ni -2.822 -0.670 39.616", "Ni -10.648 -6.896 38.776", "Ni -4.331 -2.769 39.101", "Ni -8.157 -4.223 39.982", "Si -5.849 -4.345 39.821", "Si -8.397 -6.490 39.433", "Si -5.206 -6.789 38.836", "Si -2.712 -4.662 39.235", "Ni -2.732 -3.528 41.203", "Ni -6.566 -2.109 40.351", "Ni -4.193 -5.724 40.758", "Ni -8.012 -7.117 41.625", "Si -5.729 -7.260 41.431", "Si -4.363 -1.666 41.088", "Si -1.151 -2.001 40.523", "Si -10.225 -7.559 40.924", "Ni -6.476 -4.989 41.986", "Ni -7.895 -0.908 42.394", "Si -8.767 -4.880 42.161", "Si -6.261 -2.753 42.543", "Ni -4.685 -2.040 36.476", "Ni -10.319 -6.428 42.877", "Ni -4.034 -2.351 43.255", "Si -1.755 -2.449 43.057", "Si -4.244 -4.584 42.701", "Ni -6.357 -1.614 44.497", "Ni -2.520 -0.198 43.627", "Ni -7.794 -3.800 44.019", "Ni -3.928 -5.230 44.879", "Si -9.342 -5.341 44.709", "Si -4.144 -7.474 44.361", "Si -4.797 -0.086 43.807", "Si -6.154 -5.659 44.157", "Ni -6.237 -4.531 46.114", "Ni -2.400 -3.084 45.250", "Ni -7.673 -6.713 45.652", "Ni -7.664 -0.445 46.541", "Si -5.388 -0.550 46.372", "Si -7.870 -2.682 45.989", "Si -4.685 -2.972 45.441", "Si -2.190 -0.853 45.811", "Ni -6.102 -7.426 47.774", "Ni -9.991 -5.994 46.879", "Ni -3.707 -1.891 47.295", "Ni -7.546 -3.369 48.157", "Si -5.255 -3.449 47.947", "Si -7.767 -5.588 47.597", "Si -4.565 -5.884 47.070", "Si -2.069 -3.749 47.425", "Ni -2.147 -2.631 49.383", "Ni -6.015 -1.235 48.583", "Ni -3.585 -4.797 48.890", "Ni -7.429 -6.209 49.739", "Si -5.136 -6.325 49.672", "Si -3.792 -0.761 49.282", "Si -0.594 -1.091 48.729", "Si -9.650 -6.664 49.069", "Ni -9.743 -5.500 51.006", "Ni -5.883 -4.088 50.078", "Ni -11.156 -7.694 50.548", "Ni -3.463 -1.415 51.402", "Si -1.179 -1.526 51.226", "Si -3.678 -3.651 50.865", "Si -8.165 -3.949 50.406", "Si -5.636 -1.890 50.811", "Ni -5.782 -0.709 52.641", "Ni -5.796 -6.973 51.775", "Ni -7.215 -2.888 52.171", "Ni -3.351 -4.323 53.036", "Si -8.767 -4.435 52.861", "Si -3.566 -6.560 52.499", "Si -8.080 -6.862 51.951", "Si -5.581 -4.737 52.312"]}, "run_times": ["r²SCAN relaxation in our DFT code, 23 runs (176 to 177 atoms): 177 to 575 s each on 16 vCPUs (AMD EPYC, Intel Xeon).", "search of the dopant's sites with the learned potential PET-MAD (176 atoms): 668 s on 16 vCPUs (Intel Xeon).", "r²SCAN single point in our DFT code, 25 runs (2 to 176 atoms): 3 to 733 s each on 16 vCPUs (AMD EPYC).", "HSE06 single point in our DFT code, 5 runs (176 atoms): 490 to 1,401 s each on 60 vCPUs (AMD EPYC, Intel Xeon).", "HSE06 single point in our DFT code, 5 runs (176 atoms): 450 to 539 s each on 32 vCPUs (AMD EPYC).", "run in our DFT code that needed a larger machine, 4 runs (528 atoms): 556 to 843 s each on 32 vCPUs (AMD EPYC).", "r²SCAN relaxation in our DFT code, 4 runs (528 atoms): 789 to 1,038 s each on 60 vCPUs (AMD EPYC, Intel Xeon).", "r²SCAN single point in our DFT code, 4 runs (528 atoms): 433 to 1,069 s each on 60 vCPUs (AMD EPYC, Intel Xeon).", "r²SCAN band edges of a bulk crystal in our DFT code, 2 runs (2 atoms): 5 s each on 16 vCPUs (AMD EPYC).", "HSE06 band edges of a bulk crystal in our DFT code (2 atoms): 7 s on 16 vCPUs (AMD EPYC)."]}